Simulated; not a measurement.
{"material": "amorphous SiO₂/largely crystalline HfO₂ with an oxide layer of 50% Ca and 50% Po", "family": "dipole layers between amorphous silica and largely crystalline hafnia", "design": {"dopant": "Ca", "codopant": "Po", "share": 50}, "added_cations_1e14_per_cm2": {"Ca": 3.63, "Po": 3.63}, "method": "Learned potentials made this structure. NEP89 quenched the two films, and PET-MAD relaxed them, and then, with every mass set to 25 u, melted the middle of the stack at 5000 K, held it at 3200 K for 4.5 ps, cooled it to 1400 K in 9 ps and then to 100 K, and relaxed it. r²SCAN at 500 eV (PAW, Γ point, dipole correction) then relaxed it for up to 12 steps, towards 0.12 eV/Å. Atoms tagged 0 stayed where the potentials put them, and those tagged 2 moved as one body. The undoped stacks' and crystalline oxides' values were calculated beforehand in the DFT code, with the same PAW files. A threshold shift is the vacuum step of a blank, which is the same stack with a layer of HfO₂, less this stack's.", "check_against_measurements": "This method missed its check: for six elements, differences between mean shifts were 0.32 V off, where 0.25 was allowed and predicting no change gives 0.44. That supports a large change's direction, and not its size. The other quantities are unchecked. No measured shift was compared for Ca. No measured shift was compared for Po.", "limits": "There is no silicon channel, gate metal or fixed charge, and the layer was put at the interface by hand. The potentials have no explicit long-range electrostatics. PET-MAD's energies favour large dipoles more than r²SCAN's do, so it probably exaggerates differences between layers. The slab's free faces can set its gap. The melt's height is fixed by an assumed volume for each oxide, which the added thickness mostly repeats.", "note": "This is one small glass. Its step scatters from glass to glass by 0.6 to 1.2 V, depending on the layer, so only the mean of many is a prediction. A state's shares are as the DFT code divides it among the atoms, and another division would give other shares.", "zero_of_the_shifts": "The blank only adds HfO₂ to HfO₂, which should shift nothing, yet its vacuum step lies 0.26 ± 0.05 V from that of the stack with no layer, for an unknown cause. So the zero of these shifts is unsure by about that much, and those from the blank were mostly more negative than the measured ones.", "threshold_shift_of_all_cells_V": {"mean": -0.968, "standard_error": 0.074, "cells": 127, "mean_from_the_stack_with_no_layer": -0.707}, "r2SCAN": {"vacuum_step_hafnia_less_silica_eV": 0.909, "slab_gap_eV": 2.795, "highest_filled_state_shares": {"O": 0.88, "Si": 0.0, "Hf": 0.01, "Ca": 0.01, "Po": 0.09}, "lowest_empty_state_shares": {"O": 0.65, "Si": 0.33, "Hf": 0.0, "Ca": 0.01, "Po": 0.01}, "threshold_shift_V": -1.793, "largest_force_left_eV_per_angstrom": 0.028, "dopants": {"Ca": {"effective_coordination_number": 4.93, "oxygen_bond_angstrom": 2.357, "share_of_its_oxygens_on_Si": 0.32, "share_of_its_oxygens_on_Hf": 0.53}, "Po": {"effective_coordination_number": 3.24, "oxygen_bond_angstrom": 2.039, "share_of_its_oxygens_on_Si": 0.31, "share_of_its_oxygens_on_Hf": 0.38}}, "Si_O_Si_bridges": 45, "oxygens_on_one_Si": 6, "O_O_bonds": 0}, "structure_from_the_learned_potentials": {"cell_angstrom": [10.5, 10.5, 29.0], "elements": "O Si O O O O Si O O O Si O O Si O O Si Si Si O O Si O O O Si Si O Si O O O Si O O Si Si O O Si O Si O Si O O O O Si Si O O Si O O Si O O Si O O O O O O O Si O O O Si O O O Hf O O O O O Hf O O Hf O O Hf O O O Hf O O O Hf O O O Hf O Hf O O O O O O O O O O O Hf O O Hf Hf Hf O O Hf O O Hf Hf Hf Hf Hf Hf Hf O O O Hf Hf Hf O O O O O O Hf O O O O O O Ca O Ca O Ca O O Po O Po Po O O Po Ca", "tags": "01001000101100110111010010110011010010011000100000010010000101110110111111221222111211221221211221211122211212222211212222212122211111112111121211111111111111111111", "positions_angstrom": [[7.891, 5.193, 6.308], [9.318, 1.713, 10.469], [6.822, 0.282, 8.038], [1.609, 0.13, 7.989], [2.327, 1.263, 10.018], [0.536, 1.276, 5.867], [8.693, 3.921, 6.973], [8.406, 7.182, 8.01], [3.053, 9.5, 11.413], [0.491, 7.145, 7.902], [8.916, 4.534, 10.107], [7.803, 1.763, 9.872], [2.058, 3.404, 5.359], [9.74, 7.282, 8.948], [9.654, 6.004, 10.096], [7.018, 9.007, 9.936], [4.563, 2.6, 8.247], [3.944, 8.612, 12.472], [3.415, 5.619, 11.501], [7.369, 4.487, 10.67], [5.439, 8.671, 7.742], [9.692, 9.277, 11.532], [3.94, 5.146, 5.22], [1.858, 6.798, 5.629], [3.005, 5.804, 9.929], [4.308, 0.776, 5.918], [6.14, 5.551, 10.541], [0.286, 8.831, 12.598], [6.03, 9.64, 8.892], [7.02, 7.79, 5.836], [6.782, 4.485, 16.44], [4.2, 1.242, 11.933], [7.302, 1.797, 8.304], [9.843, 8.557, 9.999], [4.41, 7.724, 5.474], [0.564, 7.515, 6.306], [6.866, 8.417, 11.431], [9.622, 7.086, 5.678], [4.414, 2.258, 5.17], [3.481, 1.675, 13.456], [1.99, 1.236, 13.618], [1.221, 1.483, 8.791], [6.127, 2.892, 8.345], [3.434, 6.524, 5.956], [3.925, 3.23, 13.402], [3.928, 3.719, 7.292], [5.436, 10.142, 5.561], [4.317, 1.161, 7.51], [8.194, 6.815, 6.429], [3.628, 3.622, 5.704], [8.135, 2.38, 7.02], [3.557, 7.101, 12.098], [0.884, 2.815, 6.288], [3.536, 6.479, 7.566], [10.187, 1.473, 9.142], [1.424, 10.497, 6.367], [8.848, 4.271, 8.533], [2.868, 0.084, 5.63], [5.616, 8.594, 6.125], [9.611, 3.275, 10.909], [0.703, 9.109, 6.048], [6.772, 6.844, 11.196], [2.168, 4.93, 12.23], [4.813, 10.446, 9.721], [10.112, 3.799, 6.199], [3.99, 3.517, 9.486], [3.938, 5.256, 8.726], [1.507, 2.741, 7.804], [5.516, 5.667, 9.05], [8.228, 8.829, 12.16], [3.547, 0.368, 10.708], [4.953, 4.996, 11.521], [8.524, 9.117, 18.444], [6.557, 6.161, 20.177], [10.067, 0.66, 22.301], [8.32, 10.044, 22.014], [10.06, 0.981, 20.129], [6.568, 9.722, 23.826], [8.318, 7.32, 21.822], [8.315, 2.071, 21.814], [10.086, 4.936, 18.449], [3.268, 8.578, 19.454], [10.087, 3.582, 20.025], [4.817, 8.574, 23.403], [10.043, 6.511, 20.102], [1.332, 6.218, 18.218], [1.316, 8.576, 23.407], [1.316, 4.798, 22.016], [0.846, 9.118, 18.837], [4.816, 10.045, 22.011], [8.316, 3.322, 23.4], [4.754, 3.612, 18.111], [8.318, 4.795, 22.014], [3.75, 8.895, 14.024], [8.15, 7.528, 19.613], [3.068, 2.029, 23.77], [3.072, 7.28, 23.779], [5.541, 8.928, 12.166], [6.567, 5.909, 22.305], [2.997, 0.889, 20.194], [10.055, 10.45, 17.962], [8.398, 3.711, 18.203], [4.815, 4.797, 22.015], [6.564, 7.281, 23.774], [6.566, 2.03, 23.768], [3.088, 3.387, 19.964], [5.563, 9.034, 16.652], [4.813, 7.322, 21.819], [3.077, 6.103, 20.179], [4.815, 2.071, 21.814], [10.063, 2.028, 23.773], [1.316, 10.046, 22.014], [3.066, 0.66, 22.299], [1.314, 7.324, 21.824], [1.361, 1.076, 18.087], [8.371, 2.347, 19.736], [8.318, 8.574, 23.405], [3.043, 4.796, 18.438], [3.066, 9.722, 23.827], [1.313, 2.073, 21.817], [4.815, 3.322, 23.4], [10.068, 9.72, 23.83], [10.064, 7.278, 23.782], [1.435, 7.477, 19.698], [10.066, 5.912, 22.308], [1.308, 2.31, 19.718], [1.315, 3.324, 23.402], [6.569, 0.658, 22.299], [3.066, 5.912, 22.307], [6.684, 10.327, 18.187], [6.301, 8.641, 19.393], [4.786, 6.19, 18.101], [6.63, 0.851, 20.073], [6.566, 4.797, 18.391], [4.824, 7.359, 19.711], [4.771, 2.193, 19.653], [6.566, 4.47, 23.828], [8.264, 6.19, 18.218], [1.503, 6.493, 14.521], [2.854, 5.042, 16.356], [2.658, 9.28, 16.577], [10.066, 4.469, 23.83], [2.837, 10.176, 18.258], [3.065, 4.47, 23.83], [4.436, 1.06, 14.672], [10.164, 10.447, 16.078], [8.349, 1.166, 18.084], [5.012, 5.84, 14.566], [6.694, 3.153, 14.113], [8.181, 2.764, 16.024], [1.306, 3.718, 18.218], [3.771, 7.296, 15.862], [6.534, 3.374, 19.881], [1.37, 9.898, 14.739], [6.818, 0.788, 16.239], [10.11, 4.562, 16.361], [1.224, 4.453, 15.182], [9.563, 0.442, 11.416], [5.155, 4.004, 15.232], [5.834, 10.085, 14.958], [10.136, 4.896, 13.538], [4.724, 0.652, 18.253], [0.63, 6.364, 12.655], [5.858, 2.932, 12.137]]}, "structure_after_r2SCAN": {"cell_angstrom": [10.5, 10.5, 29.0], "elements": "O Si O O O O Si O O O Si O O Si O O Si Si Si O O Si O O O Si Si O Si O O O Si O O Si Si O O Si O Si O Si O O O O Si Si O O Si O O Si O O Si O O O O O O O Si O O O Si O O O Hf O O O O O Hf O O Hf O O Hf O O O Hf O O O Hf O O O Hf O Hf O O O O O O O O O O O Hf O O Hf Hf Hf O O Hf O O Hf Hf Hf Hf Hf Hf Hf O O O Hf Hf Hf O O O O O O Hf O O O O O O Ca O Ca O Ca O O Po O Po Po O O Po Ca", "tags": "01001000101100110111010010110011010010011000100000010010000101110110111111221222111211221221211221211122211212222211212222212122211111112111121211111111111111111111", "positions_angstrom": [[7.891, 5.193, 6.308], [9.316, 1.749, 10.46], [6.822, 0.282, 8.038], [1.609, 0.13, 7.989], [2.335, 1.283, 9.991], [0.536, 1.276, 5.867], [8.693, 3.921, 6.973], [8.406, 7.182, 8.01], [3.005, 9.45, 11.27], [0.491, 7.145, 7.902], [8.906, 4.552, 10.114], [7.808, 1.781, 9.854], [2.058, 3.404, 5.359], [9.74, 7.282, 8.948], [9.653, 6.016, 10.07], [6.991, 8.957, 9.92], [4.563, 2.6, 8.247], [3.88, 8.626, 12.401], [3.372, 5.6, 11.533], [7.357, 4.502, 10.645], [5.439, 8.671, 7.742], [9.631, 9.327, 11.508], [3.94, 5.146, 5.22], [1.858, 6.798, 5.629], [2.948, 5.728, 9.933], [4.308, 0.776, 5.918], [6.121, 5.557, 10.572], [0.226, 8.9, 12.567], [6.03, 9.64, 8.892], [7.02, 7.79, 5.836], [6.451, 4.707, 16.301], [4.131, 1.157, 11.949], [7.302, 1.797, 8.304], [9.815, 8.571, 9.981], [4.41, 7.724, 5.474], [0.564, 7.515, 6.306], [6.822, 8.417, 11.438], [9.622, 7.086, 5.678], [4.414, 2.258, 5.17], [3.238, 1.721, 13.355], [1.741, 1.275, 13.356], [1.221, 1.483, 8.791], [6.127, 2.892, 8.345], [3.434, 6.524, 5.956], [3.733, 3.246, 13.237], [3.928, 3.719, 7.292], [5.436, 10.142, 5.561], [4.317, 1.161, 7.51], [8.194, 6.815, 6.429], [3.628, 3.622, 5.704], [8.135, 2.38, 7.02], [3.566, 7.125, 11.969], [0.884, 2.815, 6.288], [3.536, 6.479, 7.566], [10.187, 1.481, 9.134], [1.424, 10.497, 6.367], [8.848, 4.271, 8.533], [2.868, 0.084, 5.63], [5.616, 8.594, 6.125], [9.619, 3.298, 10.893], [0.703, 9.109, 6.048], [6.759, 6.838, 11.245], [2.094, 5.014, 12.277], [4.825, 10.475, 9.703], [10.112, 3.799, 6.199], [3.997, 3.489, 9.489], [3.929, 5.26, 8.75], [1.507, 2.741, 7.804], [5.496, 5.69, 9.075], [8.179, 8.877, 12.14], [3.522, 0.347, 10.674], [4.92, 4.988, 11.511], [8.247, 9.375, 18.362], [6.25, 6.406, 20.029], [9.766, 0.924, 22.167], [8.019, 10.308, 21.88], [9.774, 1.244, 19.984], [6.267, 9.986, 23.691], [8.017, 7.585, 21.688], [8.014, 2.335, 21.68], [9.79, 5.22, 18.338], [2.979, 8.834, 19.348], [9.796, 3.857, 19.896], [4.516, 8.839, 23.269], [9.745, 6.766, 19.944], [1.058, 6.481, 18.08], [1.015, 8.84, 23.272], [1.015, 5.062, 21.882], [0.578, 9.377, 18.709], [4.515, 10.309, 21.877], [8.015, 3.586, 23.266], [4.449, 3.852, 17.983], [8.016, 5.06, 21.88], [3.595, 8.966, 13.914], [7.843, 7.77, 19.495], [2.767, 2.293, 23.636], [2.77, 7.545, 23.645], [5.49, 8.955, 12.131], [6.266, 6.174, 22.171], [2.692, 1.151, 20.045], [9.78, 10.686, 17.828], [8.12, 3.976, 18.062], [4.513, 5.061, 21.881], [6.262, 7.546, 23.639], [6.265, 2.294, 23.634], [2.778, 3.646, 19.832], [5.384, 9.198, 16.512], [4.512, 7.586, 21.685], [2.787, 6.356, 20.038], [4.513, 2.335, 21.68], [9.762, 2.292, 23.639], [1.015, 10.31, 21.879], [2.765, 0.924, 22.165], [1.012, 7.588, 21.69], [1.079, 1.327, 17.928], [8.095, 2.611, 19.607], [8.017, 8.838, 23.271], [2.741, 5.037, 18.33], [2.764, 9.986, 23.692], [1.012, 2.337, 21.682], [4.514, 3.586, 23.266], [9.767, 9.985, 23.695], [9.763, 7.543, 23.648], [1.151, 7.736, 19.572], [9.765, 6.176, 22.174], [1.004, 2.553, 19.58], [1.014, 3.588, 23.268], [6.267, 0.923, 22.164], [2.764, 6.176, 22.173], [6.425, 10.569, 18.114], [6.004, 8.886, 19.268], [4.479, 6.449, 17.95], [6.349, 1.111, 19.934], [6.273, 5.047, 18.258], [4.523, 7.607, 19.59], [4.469, 2.439, 19.521], [6.265, 4.734, 23.694], [7.948, 6.456, 18.079], [1.288, 6.73, 14.424], [2.588, 5.225, 16.225], [2.468, 9.463, 16.476], [9.765, 4.733, 23.696], [2.554, 10.42, 18.14], [2.764, 4.734, 23.696], [4.025, 1.138, 14.697], [9.905, 10.615, 15.942], [8.089, 1.422, 17.949], [4.699, 5.941, 14.366], [6.453, 3.237, 14.043], [7.897, 2.985, 15.963], [0.991, 3.967, 18.058], [3.619, 7.477, 15.803], [6.243, 3.626, 19.732], [1.159, 10.02, 14.683], [6.498, 1.058, 16.155], [9.82, 4.948, 16.211], [0.948, 4.739, 15.114], [9.518, 0.476, 11.399], [4.878, 4.141, 15.106], [5.576, 10.334, 14.902], [9.897, 5.236, 13.25], [4.444, 0.875, 18.144], [0.619, 6.551, 12.509], [5.684, 2.901, 12.096]]}, "run_times": ["melt and quench of 2 cells with the learned potential PET-MAD, 64 runs (164 atoms): 1,978 to 8,835 s each on 4 vCPUs (AMD EPYC, Intel Xeon).", "r²SCAN relaxation, 127 runs (164 atoms): 495 to 2,556 s each on 16 vCPUs (AMD EPYC, Intel Xeon).", "HSE06 single point, 4 runs (164 atoms): 1,406 to 2,789 s each on 16 vCPUs (Intel Xeon)."]}